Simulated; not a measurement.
{"material": "amorphous SiO₂/largely crystalline HfO₂ with an oxide layer of 50% Mg and 50% Y", "family": "dipole layers between amorphous silica and largely crystalline hafnia", "design": {"dopant": "Mg", "codopant": "Y", "share": 50}, "added_cations_1e14_per_cm2": {"Mg": 3.63, "Y": 3.63}, "method": "Learned potentials made this structure. NEP89 quenched the two films, and PET-MAD relaxed them, and then, with every mass set to 25 u, melted the middle of the stack at 5000 K, held it at 3200 K for 4.5 ps, cooled it to 1400 K in 9 ps and then to 100 K, and relaxed it. r²SCAN at 500 eV (PAW, Γ point, dipole correction) then relaxed it for up to 12 steps, towards 0.12 eV/Å. Atoms tagged 0 stayed where the potentials put them, and those tagged 2 moved as one body. The undoped stacks' and crystalline oxides' values were calculated beforehand in the DFT code, with the same PAW files. A threshold shift is the vacuum step of a blank, which is the same stack with a layer of HfO₂, less this stack's.", "check_against_measurements": "This method missed its check: for six elements, differences between mean shifts were 0.32 V off, where 0.25 was allowed and predicting no change gives 0.44. That supports a large change's direction, and not its size. The other quantities are unchecked. Measured with Y alone, in other stacks: −0.14 V for 0.1 nm of its oxide, and −0.22 V for 0.7 nm (Zheng et al., IEEE Transactions on Electron Devices, 2022).", "limits": "There is no silicon channel, gate metal or fixed charge, and the layer was put at the interface by hand. The potentials have no explicit long-range electrostatics. PET-MAD's energies favour large dipoles more than r²SCAN's do, so it probably exaggerates differences between layers. The slab's free faces can set its gap. The melt's height is fixed by an assumed volume for each oxide, which the added thickness mostly repeats.", "note": "This is one small glass. Its step scatters from glass to glass by 0.6 to 1.2 V, depending on the layer, so only the mean of many is a prediction. A state's shares are as the DFT code divides it among the atoms, and another division would give other shares.", "zero_of_the_shifts": "The blank only adds HfO₂ to HfO₂, which should shift nothing, yet its vacuum step lies 0.26 ± 0.05 V from that of the stack with no layer, for an unknown cause. So the zero of these shifts is unsure by about that much, and those from the blank were mostly more negative than the measured ones.", "threshold_shift_of_all_cells_V": {"mean": -0.422, "standard_error": 0.072, "cells": 128, "mean_from_the_stack_with_no_layer": -0.158}, "r2SCAN": {"vacuum_step_hafnia_less_silica_eV": -0.385, "slab_gap_eV": 3.567, "highest_filled_state_shares": {"O": 0.95, "Si": 0.0, "Hf": 0.05, "Mg": 0.0, "Y": 0.0}, "lowest_empty_state_shares": {"O": 0.52, "Si": 0.04, "Hf": 0.08, "Mg": 0.18, "Y": 0.17}, "threshold_shift_V": -1.614, "largest_force_left_eV_per_angstrom": 0.589, "dopants": {"Mg": {"effective_coordination_number": 4.22, "oxygen_bond_angstrom": 2.022, "share_of_its_oxygens_on_Si": 0.62, "share_of_its_oxygens_on_Hf": 0.31}, "Y": {"effective_coordination_number": 5.72, "oxygen_bond_angstrom": 2.283, "share_of_its_oxygens_on_Si": 0.2, "share_of_its_oxygens_on_Hf": 0.75}}, "Si_O_Si_bridges": 43, "oxygens_on_one_Si": 10, "O_O_bonds": 0}, "HSE06_on_that_structure": {"vacuum_step_hafnia_less_silica_eV": -0.436, "slab_gap_eV": 4.576}, "structure_from_the_learned_potentials": {"cell_angstrom": [10.5, 10.5, 28.0], "elements": "O O O O Si O O Si O O O Si O O Si O O Si O O O O O O O O O O Si O Si O Si O O Si O Si O O O O Si O Si O O Si O O Si Si Si O O Si O O O O O Si Si O Si Si O Si Si Si O O O O O O O O O O O Hf Hf O Hf Hf O O O O O O O O O O O O O Hf O Hf O Hf O O O Hf O O O O Hf O O O O O Hf O Hf O Hf Hf Hf Hf Hf Hf Hf Hf O O O Hf Hf O O Hf O O O Hf O Hf Mg Mg O O O O O O Y O Y O Y O O Mg Mg Y", "tags": "101111010100111100110011010010011000100010010101010101110000000101001001112111112221212111222121222222121211122211112212112111112122122222221112111111111111111111", "positions_angstrom": [[0.978, 2.006, 9.66], [8.316, 8.392, 5.279], [1.752, 5.349, 11.027], [10.072, 5.811, 12.629], [2.015, 0.397, 13.272], [2.868, 8.855, 11.208], [6.318, 6.711, 5.1], [4.201, 2.064, 11.73], [1.421, 1.264, 5.354], [6.739, 0.555, 10.081], [6.534, 1.057, 5.779], [5.37, 5.598, 5.792], [4.152, 6.615, 11.312], [4.063, 4.975, 9.387], [0.219, 6.222, 11.238], [10.404, 2.896, 11.804], [9.181, 1.003, 5.42], [1.27, 0.757, 8.651], [7.058, 0.273, 18.91], [9.194, 0.925, 10.538], [0.269, 9.429, 5.555], [5.67, 9.144, 5.587], [5.637, 7.57, 14.79], [3.381, 7.457, 8.971], [2.613, 5.385, 7.395], [3.678, 3.707, 11.514], [7.86, 4.992, 7.956], [8.038, 2.604, 7.137], [3.427, 5.207, 10.851], [3.978, 0.631, 5.555], [2.709, 4.539, 6.011], [9.646, 5.954, 10.028], [3.944, 8.004, 10.405], [3.137, 3.019, 6.308], [5.168, 0.045, 7.852], [8.206, 8.943, 8.179], [1.194, 9.919, 9.563], [0.126, 0.5, 5.938], [1.202, 4.577, 5.419], [2.591, 0.856, 7.724], [1.156, 0.978, 14.488], [9.595, 8.329, 7.6], [6.825, 8.054, 5.862], [4.708, 9.306, 17.168], [2.78, 1.459, 6.223], [5.1, 9.078, 10.068], [8.992, 4.563, 5.617], [2.194, 5.237, 14.824], [10.44, 6.802, 5.626], [4.34, 1.239, 10.307], [10.389, 5.257, 6.099], [1.31, 9.185, 11.003], [3.793, 6.082, 8.236], [0.518, 7.799, 11.091], [9.253, 3.467, 9.512], [8.013, 10.303, 10.792], [3.939, 5.173, 5.123], [8.042, 10.459, 7.614], [7.034, 8.044, 7.49], [0.086, 0.824, 7.55], [4.993, 6.322, 7.192], [9.786, 8.22, 5.985], [7.77, 4.099, 6.607], [8.274, 9.012, 9.781], [9.235, 4.966, 8.826], [5.304, 0.121, 9.513], [6.305, 4.276, 5.948], [5.329, 0.082, 6.229], [9.999, 2.31, 10.36], [7.97, 1.132, 6.502], [10.423, 5.112, 7.734], [3.784, 5.385, 14.54], [9.928, 1.968, 17.085], [9.789, 3.694, 19.188], [5.644, 7.234, 22.846], [1.374, 6.646, 14.878], [2.054, 1.95, 17.229], [6.955, 3.794, 18.684], [1.792, 0.057, 18.952], [1.776, 7.066, 18.594], [8.407, 1.982, 21.083], [1.687, 8.979, 22.472], [4.273, 0.23, 21.373], [4.496, 3.644, 19.262], [9.521, 3.732, 21.372], [3.275, 3.639, 17.623], [5.685, 5.477, 20.89], [9.833, 5.685, 17.17], [9.624, 3.959, 15.084], [9.776, 7.251, 19.252], [8.086, 7.228, 22.898], [2.834, 0.23, 22.896], [3.158, 5.48, 21.084], [4.521, 0.305, 19.238], [0.394, 7.232, 22.844], [7.243, 1.792, 16.862], [5.644, 3.73, 22.847], [0.436, 8.978, 20.887], [2.835, 3.73, 22.9], [1.686, 5.48, 22.472], [8.086, 0.229, 22.896], [6.939, 8.979, 22.473], [7.16, 7.272, 18.986], [1.687, 1.978, 22.472], [1.795, 3.847, 18.931], [0.435, 5.48, 20.886], [9.732, 0.364, 19.176], [8.582, 0.272, 17.379], [4.592, 5.212, 17.168], [3.158, 1.981, 21.083], [8.409, 8.979, 21.083], [8.406, 5.481, 21.082], [4.28, 9.011, 15.206], [6.557, 3.994, 15.07], [10.119, 8.966, 17.311], [5.696, 10.29, 14.819], [8.085, 3.731, 22.9], [5.685, 1.972, 20.89], [8.56, 7.349, 17.455], [0.434, 1.971, 20.888], [3.242, 0.286, 17.632], [2.375, 9.474, 16.333], [6.937, 1.978, 22.474], [5.952, 8.969, 18.758], [0.835, 8.747, 18.879], [0.555, 5.482, 18.785], [0.545, 1.998, 18.776], [5.89, 5.63, 18.782], [4.272, 3.731, 21.376], [5.998, 2.01, 18.722], [2.835, 7.23, 22.897], [5.686, 8.978, 20.89], [4.584, 2.01, 17.057], [9.523, 0.231, 21.371], [6.938, 5.48, 22.474], [3.158, 8.98, 21.083], [0.394, 3.732, 22.842], [4.273, 7.232, 21.373], [5.645, 0.231, 22.846], [0.394, 0.23, 22.844], [1.969, 4.445, 16.263], [5.568, 5.629, 15.463], [4.673, 7.258, 19.261], [9.523, 7.231, 21.371], [9.92, 4.005, 13.238], [10.043, 5.951, 15.084], [7.857, 9.797, 12.298], [8.999, 10.371, 15.359], [1.519, 4.1, 13.825], [3.087, 9.808, 13.782], [7.101, 5.911, 16.907], [9.025, 7.595, 15.263], [5.844, 1.966, 15.039], [2.706, 1.583, 12.335], [7.557, 9.081, 14.376], [0.933, 10.1, 12.297], [0.399, 9.164, 15.27], [7.413, 9.018, 17.121], [5.279, 2.022, 12.867], [0.727, 2.65, 15.574], [1.759, 3.359, 12.076], [8.414, 3.791, 16.939]]}, "structure_after_r2SCAN": {"cell_angstrom": [10.5, 10.5, 28.0], "elements": "O O O O Si O O Si O O O Si O O Si O O Si O O O O O O O O O O Si O Si O Si O O Si O Si O O O O Si O Si O O Si O O Si Si Si O O Si O O O O O Si Si O Si Si O Si Si Si O O O O O O O O O O O Hf Hf O Hf Hf O O O O O O O O O O O O O Hf O Hf O Hf O O O Hf O O O O Hf O O O O O Hf O Hf O Hf Hf Hf Hf Hf Hf Hf Hf O O O Hf Hf O O Hf O O O Hf O Hf Mg Mg O O O O O O Y O Y O Y O O Mg Mg Y", "tags": "101111010100111100110011010010011000100010010101010101110000000101001001112111112221212111222121222222121211122211112212112111112122122222221112111111111111111111", "positions_angstrom": [[1.004, 2.016, 9.652], [8.316, 8.392, 5.279], [1.719, 5.509, 11.036], [10.023, 5.773, 12.569], [2.086, 0.549, 13.055], [2.772, 8.807, 11.141], [6.318, 6.711, 5.1], [4.161, 2.241, 11.575], [1.421, 1.264, 5.354], [6.736, 0.654, 10.003], [6.534, 1.057, 5.779], [5.37, 5.598, 5.792], [4.192, 6.703, 11.271], [4.037, 5.008, 9.405], [0.168, 6.288, 11.207], [10.372, 2.994, 11.837], [9.181, 1.003, 5.42], [1.27, 0.757, 8.651], [7.301, 0.553, 18.528], [9.223, 0.99, 10.462], [0.269, 9.429, 5.555], [5.67, 9.144, 5.587], [5.862, 7.852, 14.484], [3.413, 7.493, 8.923], [2.613, 5.385, 7.395], [3.612, 3.876, 11.554], [7.86, 4.992, 7.956], [8.038, 2.604, 7.137], [3.396, 5.329, 10.855], [3.978, 0.631, 5.555], [2.709, 4.539, 6.011], [9.605, 5.999, 9.997], [3.935, 8.07, 10.364], [3.137, 3.019, 6.308], [5.168, 0.045, 7.852], [8.206, 8.943, 8.179], [1.147, 9.897, 9.506], [0.126, 0.5, 5.938], [1.202, 4.577, 5.419], [2.591, 0.856, 7.724], [1.26, 1.165, 14.256], [9.595, 8.329, 7.6], [6.825, 8.054, 5.862], [4.873, 9.561, 16.848], [2.78, 1.459, 6.223], [5.046, 9.205, 10.104], [8.992, 4.563, 5.617], [2.384, 5.703, 14.829], [10.44, 6.802, 5.626], [4.313, 1.395, 10.158], [10.389, 5.257, 6.099], [1.242, 9.203, 10.96], [3.793, 6.082, 8.236], [0.36, 7.881, 11.125], [9.274, 3.496, 9.534], [8.014, 10.41, 10.701], [3.939, 5.173, 5.123], [8.042, 10.459, 7.614], [7.034, 8.044, 7.49], [0.086, 0.824, 7.55], [4.993, 6.322, 7.192], [9.786, 8.22, 5.985], [7.77, 4.099, 6.607], [8.253, 9.058, 9.771], [9.235, 4.966, 8.826], [5.283, 0.22, 9.49], [6.305, 4.276, 5.948], [5.329, 0.082, 6.229], [10.062, 2.357, 10.377], [7.97, 1.132, 6.502], [10.423, 5.112, 7.734], [3.927, 5.886, 14.387], [10.152, 2.216, 16.781], [10.074, 4.022, 18.753], [5.916, 7.552, 22.445], [1.461, 7.004, 14.538], [2.276, 2.352, 16.774], [7.217, 4.08, 18.402], [2.051, 0.457, 18.564], [2.074, 7.494, 18.308], [8.679, 2.3, 20.683], [1.959, 9.297, 22.072], [4.545, 0.549, 20.972], [4.758, 3.939, 18.882], [9.793, 4.05, 20.972], [3.516, 3.963, 17.305], [5.957, 5.795, 20.489], [10.114, 5.978, 16.784], [9.69, 4.11, 14.804], [10.066, 7.556, 18.841], [8.358, 7.546, 22.498], [3.106, 0.548, 22.496], [3.43, 5.799, 20.684], [4.76, 0.656, 18.825], [0.666, 7.55, 22.444], [7.479, 2.144, 16.525], [5.916, 4.048, 22.447], [0.708, 9.296, 20.487], [3.107, 4.048, 22.5], [1.958, 5.798, 22.072], [8.358, 0.548, 22.496], [7.211, 9.297, 22.073], [7.43, 7.536, 18.576], [1.959, 2.296, 22.072], [2.087, 4.086, 18.69], [0.707, 5.799, 20.486], [10.008, 0.629, 18.813], [8.815, 0.559, 17.045], [4.974, 5.361, 16.765], [3.43, 2.299, 20.683], [8.681, 9.297, 20.683], [8.678, 5.799, 20.682], [4.425, 9.223, 14.915], [6.667, 4.324, 14.235], [10.288, 9.277, 16.948], [5.766, 10.574, 14.56], [8.357, 4.05, 22.499], [5.957, 2.29, 20.49], [8.84, 7.613, 17.083], [0.706, 2.289, 20.488], [3.471, 0.628, 17.225], [2.54, 9.763, 16.032], [7.209, 2.296, 22.074], [6.187, 9.229, 18.366], [1.063, 9.134, 18.49], [0.966, 5.832, 18.32], [0.843, 2.312, 18.413], [6.17, 5.901, 18.388], [4.544, 4.049, 20.976], [6.235, 2.29, 18.347], [3.107, 7.548, 22.497], [5.958, 9.296, 20.489], [4.817, 2.322, 16.662], [9.795, 0.549, 20.97], [7.21, 5.798, 22.074], [3.43, 9.298, 20.682], [0.666, 4.05, 22.442], [4.545, 7.55, 20.973], [5.917, 0.549, 22.445], [0.666, 0.548, 22.444], [2.234, 5.327, 16.44], [5.851, 5.9, 15.051], [4.949, 7.536, 18.842], [9.795, 7.549, 20.97], [9.15, 4.035, 12.978], [10.168, 6.121, 14.61], [7.868, 9.971, 12.203], [9.169, 10.685, 15.034], [1.811, 4.326, 14.115], [3.207, 9.995, 13.481], [7.398, 6.115, 16.481], [9.226, 7.84, 14.912], [6.092, 2.248, 14.73], [2.659, 1.768, 12.127], [7.671, 9.324, 14.253], [0.932, 10.195, 12.206], [0.537, 9.364, 14.921], [7.613, 9.284, 16.73], [5.306, 2.163, 12.628], [0.778, 2.828, 15.21], [1.678, 3.607, 12.347], [8.762, 4.087, 16.816]]}, "run_times": ["melt and quench of 2 cells with the learned potential PET-MAD, 64 runs (162 atoms): 3,751 to 5,517 s each on 4 vCPUs (AMD EPYC).", "r²SCAN relaxation, 128 runs (162 atoms): 134 to 1,151 s each on 16 vCPUs (AMD EPYC, Intel Xeon).", "HSE06 single point, 4 runs (162 atoms): 426 to 586 s each on 16 vCPUs (AMD EPYC)."]}